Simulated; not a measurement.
{"property": "adsorption energy", "adsorbate": "SiMe3(NMe2)", "adsorbate_name": "(dimethylamino)trimethylsilane", "adsorbate_formula": "C5H15NSi", "surface": "bare Nb(110)", "series": ["Adsorption of SiMe3(NMe2) on the close-packed faces of bare metals, changing the metal"], "definition": "The energy of the slab with one adsorbate, less those of the relaxed clean slab and the free adsorbate, so that a negative one means binding. It has no zero-point, thermal or spin–orbit term.", "method": "Plane-wave PAW DFT, with a dipole correction and Gaussian smearing of 0.2 eV, extrapolated to none. r²SCAN+rVV10 relaxed the slabs at a cutoff of 570 eV with a Γ-centred 3×3 mesh. rev-vdW-DF2 and vdW-DF2 each relaxed the lowest structure and its references again, with no search of its own (so a looser form may be lower in it) and with the slab scaled to its own lattice, at 510 eV (570 for vdW-DF2). The free adsorbate is in a box, at Γ with 0.01 eV of smearing, relaxed from a conformer that the learned potential OrbMol chose. The DFT code's cutoffs are the middle of a smooth edge, and its single points have its search for lower electronic states. The slab's runs have no spin.", "slab": "The slab was cut from the bulk crystal, with 4 atomic layers. The lowest 2 are held at the bulk's places. Its cell has 64 Nb, and one adsorbate on one side, which is 0.81 per nm².", "search": "The learned potential PET-MAD with D3 and another learned potential proposed poses from 240 starts and 48 further moves. DFT took a few steps in 10 trials, and went on to relax 5. The search was for the whole molecule, and didn't look for its reactions, whose products may lie much lower. Starts were put in contact, so a barrier may lie between the gas and a structure here.", "known_errors": "Against 16 measured energies of NH₃ and small organic molecules on Cu, Ag, Au and Pt, r²SCAN+rVV10 failed our check. It missed them by 0.22 eV on average (31% of their mean), always binding too strongly, and changes between like cases by 0.22 eV (42%). The other methods' errors in the energies were 11% in rev-vdW-DF2, 34% in vdW-DF2 and 55% in RPBE (4 cases). None of those adsorbates had Si. Against the RPA on its own structures, on Cu, Ru, Mo and TiN, r²SCAN+rVV10 bound molecules more strongly by 0.42 eV on average (44%, in 38 cases), and atoms and radicals by 0.45 eV (12%, in 17). rev-vdW-DF2 did so by 21% and 13%. In 70 random cases, two searches that were at least as thorough as this one differed by over 0.05 eV in five (by up to 1.2 eV, or about 50%), and in a sixth only one of them found a minimum with the molecule whole. So a lower structure is missed in a few per cent or more. In 25 cases, 1.3 to 2 times the area moved the energy by 0.02 eV on average (1%), and 0.19 at most. On ten metallic faces two more held layers moved CO's and O's energies by 0.06 eV on average (2%), and by 0.13 at most.", "adsorption_energy_eV": {"r²SCAN+rVV10": -1.15, "rev-vdW-DF2": -0.93, "vdW-DF2": -0.56}, "agreement": "The 3 functionals agree on the sign. They span 0.59 eV, or 51% of r²SCAN+rVV10's value.", "log10_of_the_desorption_rate_per_s": {"about": "Only an estimate, which takes the binding energy for the barrier. Its prefactor of 1e16 per second is assumed, and could be off by two or three powers of ten. Each 0.1 eV of error in the energy is about another, and r²SCAN+rVV10 mostly binds too strongly, so the true rate is probably higher, and may lie outside the range. A reaction may come first.", "150 °C": {"r²SCAN+rVV10": 2, "range_over_the_functionals": [2, 9]}, "300 °C": {"r²SCAN+rVV10": 6, "range_over_the_functionals": [6, 11]}}, "in_r²SCAN+rVV10": {"geometry": {"about": "A bond here is a distance within 0.4 Å of the sum of two covalent radii, or 0.3 Å with H.", "binding": "Its N is bonded to 1 Nb of the surface.", "bonds_to_the_surface": {"adsorbate N (which had bonds to 2 C and 1 Si) to surface Nb": {"ang": [2.46], "bond_index_ICOBI": [0.3]}}, "height_of_its_lowest_N_over_the_outermost_Nb_ang": 2.71, "its_most_changed_bonds_free_and_adsorbed_ang": {"Si–N": [[1.735, 1.816]], "C–N": [[1.449, 1.486], [1.449, 1.483]], "C–H": [[1.092, 1.108], [1.092, 1.108], [1.092, 1.098], [1.096, 1.102]]}, "angles_free_and_adsorbed_deg": {"at its bonded N": [[111.6, 120.0, 120.1], [106.8, 108.9, 109.3]]}, "largest_move_in_the_slab_but_for_H_ang": {"Nb": 0.28}, "shortest_distance_to_its_periodic_images_ang": 5.69}, "parts_of_the_energy_eV": {"straining_the_slab": 0.28, "straining_the_adsorbate": 0.3, "between_its_periodic_images_without_the_slab": 0.0, "joining_the_two_in_those_shapes": -1.73}, "rVV10's_term_within_the_whole_eV": -0.63, "bader_charges_e": {"net_on_the_adsorbate's_atoms": -0.2, "at_its_closest_bonds_before_and_after": {"adsorbate N (which had bonds to 2 C and 1 Si)": [-1.51, -1.47], "surface Nb": [-0.11, 0.2]}}, "dipole_of_the_free_adsorbate_debye": 0.21, "work_function_clean_and_covered_eV": [4.67, 3.32], "d_band_centre_of_the_clean_site_from_the_fermi_level_eV": {"Nb": 0.98}, "other_relaxed_structures": [{"binding": "Its H is near enough to the surface's Nb for a long or partial bond.", "closest_bonds": ["adsorbate H (which had bonds to 1 C) to surface Nb, 2.32 Å"], "energy_from_the_same_zero_eV": -0.69}], "structure": {"about": "In Å, from the slab's nearest atom, with z along the outward normal.", "cell_ang": [[11.411, 0.0, 0.0], [-3.804, 10.758, 0.0], [0.0, 0.0, 28.0]], "adsorbate": ["Si -1.76 -0.61 3.53", "C -2.04 -2.45 3.49", "H -2.39 -2.83 2.53", "H -1.11 -2.97 3.73", "H -2.79 -2.75 4.24", "C -0.11 -0.09 2.84", "H 0.63 0.11 3.62", "H -0.17 0.85 2.26", "H 0.33 -0.89 2.21", "C -1.83 -0.04 5.31", "H -1.53 1.00 5.43", "H -1.13 -0.65 5.89", "H -2.82 -0.16 5.77", "C -4.39 -0.32 3.03", "N -3.08 0.22 2.60", "C -3.08 1.67 2.94", "H -4.48 -1.38 2.77", "H -5.20 0.23 2.52", "H -4.54 -0.20 4.11", "H -2.12 2.13 2.70", "H -3.31 1.83 4.00", "H -3.87 2.18 2.37"], "nearest_atoms_of_the_slab": ["Nb 0.00 0.00 0.00", "Nb -2.87 0.01 0.16", "Nb -3.86 2.73 -0.11", "Nb -5.75 0.03 -0.14", "Nb -1.93 -2.65 -0.16", "Nb 1.01 -2.72 -0.13", "Nb -0.93 2.67 -0.20", "Nb -4.76 -2.69 -0.17", "Nb 2.88 0.00 -0.13", "Nb 1.90 2.69 -0.14", "Nb -6.69 2.72 -0.11"]}}, "as_the_other_functionals_relaxed_it": {"rev-vdW-DF2": {"lattice_longer_by_percent": 0.0, "bond_from_its_N_to_Nb_ang": 2.49}, "vdW-DF2": {"lattice_longer_by_percent": 2.6, "binding": "Its N is near enough to the surface's Nb for a long or partial bond.", "distance_from_its_N_to_Nb_ang": 2.87}}, "orbital_levels_from_the_vacuum_eV": {"about": "An empty level within 1.2 eV of the vacuum is left out.", "r²SCAN+rVV10": {"free_adsorbate": {"highest_filled": -4.97}}}, "runs_below": "They are those on the slab with its adsorbate, and any that ran out of memory. The references' had like inputs, and are left out with their warnings. The first steps were stopped after six on purpose, which the DFT code can call a failure.", "run_times": ["relaxations with a learned potential, and not DFT (86 atoms): 26 s on one shared H100.", "search for poses with the learned potential PET-MAD-S 1.6.0 and D3 (86 atoms): 825 s on 16 vCPUs (AMD EPYC).", "r²SCAN+rVV10 first steps from several poses in the DFT code, 3 runs (86 atoms): 844 to 3,496 s each on 8 vCPUs (AMD EPYC, Intel Xeon).", "r²SCAN+rVV10 relaxation, 5 runs (86 atoms): 1,003 to 4,573 s each on 8 vCPUs (AMD EPYC, Intel Xeon).", "r²SCAN+rVV10 single point, 2 runs (86 atoms): 489 to 508 s each on 16 vCPUs (AMD EPYC, Intel Xeon).", "rev-vdW-DF2 relaxation (86 atoms): 2,914 s on 8 vCPUs (Intel Xeon).", "rev-vdW-DF2 single point (86 atoms): 61 s on 16 vCPUs (AMD EPYC).", "run in the DFT code that needed more memory: 340 s on 8 vCPUs (Intel Xeon).", "vdW-DF2 relaxation (86 atoms): 1,240 s on 16 vCPUs (Intel Xeon).", "vdW-DF2 single point (86 atoms): 106 s on 16 vCPUs (AMD EPYC)."]}